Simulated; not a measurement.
{"formula": "Ca3Cu2Sn2P4", "space_group": "P-3m1", "property": "relaxed structure and formation energy", "method": {"name": "r²SCAN+rVV10", "program": "dft", "known_error": "On layered crystals in our tests, it missed measured formation enthalpies by 0.08 eV per atom and volumes by 1.9% on average. Its competing phases and elements may have used any of our builds. Put on one zero, their energies agreed within 0.13 meV per atom in nine of ten, but about one magnetic run in fifty ended in another state."}, "notes": ["A learned potential took the relaxation's first steps, and DFT finished it. No distortion of lower symmetry was looked for, except any that an order of spins or orbitals brings, so the crystal may be unstable against one.", "The values with spin–orbit coupling rest on a further run, with no atom moved. All the others leave it out.", "The hull is built from a list of measured and predicted phases of these elements, in the same method. Most of those were relaxed by a learned potential and then loosely by DFT, which in a few left the potential's cell as it was.", "In our tests the cohesive energies of 22 transition metals missed by 0.4 eV per atom on average, and a compound carries its elements' errors in proportion.", "A label such as Ca1 counts that element's sites, in the structure's order.", "Our list of phases has no other structure of this formula, so none was compared."], "caution": "Some of these results are doubtful; see the notes after them.", "structure": {"cell": {"a": 3.982, "c": 17.304}, "sites": [["Ca", "1a", 0, 0, 0], ["Ca", "2c", 0, 0, 0.227], ["Cu", "2d", "1/3", "2/3", 0.1144], ["Sn", "2d", "1/3", "2/3", 0.5882], ["P", "2d", "1/3", "2/3", 0.3312], ["P", "2d", "1/3", "2/3", 0.8865]], "relaxed_in": "r²SCAN+rVV10", "before_relaxation": {"source": "a calculated one, made by putting other elements into a structure from the Materials Project or the Crystallography Open Database and relaxing it with the learned potential PET-OMat", "space_group": "P-3m1", "cell": {"a": 4.03, "c": 17.419}, "sites": [["Ca", "1a", 0, 0, 0], ["Ca", "2c", 0, 0, 0.2277], ["Cu", "2d", "1/3", "2/3", 0.1148], ["Sn", "2d", "1/3", "2/3", 0.5887], ["P", "2d", "1/3", "2/3", 0.3303], ["P", "2d", "1/3", "2/3", 0.8865]]}}, "values": {"formation_energy_eV_per_atom": -0.813, "energy_above_hull_meV_per_atom": 10, "cohesive_energy_eV_per_atom": 4.09, "band_gap_eV": 0.0, "states_at_fermi_level_per_eV_per_atom": 0.04, "unenhanced_sommerfeld_coefficient_mJ_per_K2_per_mol_of_atoms": 0.1, "density_g_per_cm3": 4.25, "volume_Å3_per_atom": 21.6, "magnetic_order": "none", "formation_energy_with_spin_orbit_eV_per_atom": -0.81, "band_gap_with_spin_orbit_eV": 0.0, "states_at_fermi_level_with_spin_orbit_per_eV_per_atom": 0.04, "dimensions_of_bonding": 2, "is_polar": false, "nearest_neighbours_Å": {"Cu–P": 2.3, "Sn–P": 2.69, "Ca–P": 2.92}, "neighbours": {"Ca1": "6 P at 3.02 Å and 6 Cu at 3.03 Å [CaP₆ octahedron, angles 82 to 98°]", "Ca2": "6 P (3 at 2.92 and 3 at 3.02 Å) and 3 Cu at 3.01 Å [CaP₆ octahedron, angles 82 to 96°]", "Cu": "3 P at 2.30 Å [CuP₃ trigonal plane]", "Sn": "3 P at 2.69 Å [SnP₃ trigonal pyramid]", "P1": "3 Sn at 2.69 Å and 3 Ca at 2.92 Å", "P2": "3 Cu at 2.30 Å and 6 Ca at 3.02 Å"}, "shortest_distances_of_other_pairs_Å": {"Sn–Sn": 3.82, "Ca–Ca": 3.93, "Ca–Sn": 3.94, "Cu–Cu": 3.98}, "lowest_mixture_of_other_formulas": [{"formula": "CaCuP", "space_group": "P6_3/mmc", "share_of_atoms": 0.545, "formation_energy_eV_per_atom": -0.998, "structure_is_from": "the Materials Project"}, {"formula": "CaSn2P2", "space_group": "R-3m", "share_of_atoms": 0.455, "formation_energy_eV_per_atom": -0.613, "structure_is_from": "Alexandria"}], "energy_above_that_mixture_meV_per_atom": 10}, "notes_on_the_results": {"notes": ["The states at the Fermi level are averaged over about 0.1 eV. Its bands overlap so little that this average may be what gives it most of them, so they and the Sommerfeld coefficient are only rough.", "Through its 6 P, Ca1 shares faces with 2 Ca, edges with 6 Ca and 6 Cu, and corners with 12 Ca (Ca–P–Ca 135°) and 6 Cu. Through its 6 P, Ca2 shares a face with 1 Ca, edges with 6 Ca, 3 Cu and 3 Sn, and corners with 6 Ca (Ca–P–Ca 135°), 3 Cu and 3 Sn. Through its 3 P, Cu shares edges with 6 Ca, and corners with 6 Ca and 6 Cu (Cu–P–Cu 120°). Through its 3 P, Sn shares edges with 3 Ca, and corners with 3 Ca and 6 Sn (Sn–P–Sn 96°).", "The strongest bonds, judged by their lengths, form layers, and the shortest contact between those is Sn–Sn at 3.82 Å.", "The formation energy is relative to fcc Ca, fcc Cu, grey Sn and black P (measured enthalpies usually start from red P or else from white P, which lies higher).", "No moments survive from a start with parallel spins.", "It has no gap, as the valence and conduction bands overlap, by at least 0.07 eV.", "With spin–orbit coupling it has no gap, as the valence and conduction bands overlap by at least 0.07 eV. Without it there is none, as they overlap by at least 0.07 eV. The two overlaps come from different k-points, so a change in them needn't all be the coupling's.", "Its bands, in r²SCAN+rVV10, touch or overlap only slightly, and that functional can close a real gap."]}, "run_times": {"relaxation_and_ground_state": ["The learned potential PET-MAD, first guess at the structure, which DFT may not use (11 atoms): 16 s on 4 vCPUs (AMD EPYC).", "r²SCAN+rVV10 single point, 3 runs (11 atoms): from 6 s (36 k-points, spin-polarised) to 20 s (162 k-points, spin-polarised, light settings) on 4 vCPUs, summing to 39 s.", "r²SCAN+rVV10 relaxation (11 atoms, 225 k-points, 7 steps): 11 s on 16 vCPUs (AMD EPYC).", "r²SCAN+rVV10 relaxation (11 atoms, 441 k-points, 2 steps): 11 s on 4 vCPUs (AMD EPYC 9R45).", "r²SCAN+rVV10 single point with band energies, 3 runs (11 atoms, 225 k-points): from 12 s (bands at 13 k-points) to 46 s (bands at 338 k-points) on 4 vCPUs, summing to 76 s.", "r²SCAN+rVV10 single point with density of states (11 atoms, 144 k-points, 1,152-point k-mesh for the density of states): 19 s on 4 vCPUs (Intel Xeon 6975P-C).", "r²SCAN+rVV10+SOC single point with density of states (11 atoms, 144 k-points, 1,152-point k-mesh for the density of states): 20 s on 16 vCPUs (AMD EPYC).", "r²SCAN+rVV10+SOC single point with band energies (11 atoms, 144 k-points, bands at 10 k-points): 20 s on 4 vCPUs (Intel Xeon 6975P-C).", "Together these used 20 vCPU-minutes."]}}